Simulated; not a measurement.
{"formula": "SrAu5Sb2", "space_group": "Immm", "property": "relaxed structure and formation energy", "method": {"name": "r²SCAN", "program": "dft", "known_error": "On compounds other than oxides and halides in our tests, it missed measured formation enthalpies by 0.06 eV per atom and volumes by 1.6% on average. Its competing phases and elements may have used any of our builds. Put on one zero, their energies agreed within 0.13 meV per atom in nine of ten, but about one magnetic run in fifty ended in another state."}, "notes": ["A learned potential took the relaxation's first steps, and DFT finished it. No distortion of lower symmetry was looked for, except any that an order of spins or orbitals brings, so the crystal may be unstable against one.", "The values with spin–orbit coupling rest on a further run, with no atom moved. All the others leave it out.", "The hull is built from a list of measured and predicted phases of these elements, in the same method. Most of those were relaxed by a learned potential and then loosely by DFT, which in a few left the potential's cell as it was.", "In our tests the cohesive energies of 22 transition metals missed by 0.4 eV per atom on average, and a compound carries its elements' errors in proportion.", "The states at the Fermi level are averaged over about 0.1 eV.", "A label such as Au1 counts that element's sites, in the structure's order.", "The formation energy is relative to fcc Sr (ferromagnetic in r²SCAN, unlike the real metal; the moments lower that metal by about 8 meV per Sr atom), fcc Au and rhombohedral Sb.", "Our list of phases has no other structure of this formula, so none was compared."], "values": {"formation_energy_eV_per_atom": -0.329, "energy_above_hull_meV_per_atom": 65, "cohesive_energy_eV_per_atom": 3.33, "band_gap_eV": 0.0, "states_at_fermi_level_per_eV_per_atom": 0.33, "unenhanced_sommerfeld_coefficient_mJ_per_K2_per_mol_of_atoms": 0.77, "density_g_per_cm3": 11.83, "volume_Å3_per_atom": 23.1, "magnetic_order": "none", "formation_energy_with_spin_orbit_eV_per_atom": -0.325, "band_gap_with_spin_orbit_eV": 0.0, "states_at_fermi_level_with_spin_orbit_per_eV_per_atom": 0.32, "dimensions_of_bonding": 3, "is_polar": false, "nearest_neighbours_Å": {"Au–Sb": 2.68, "Sr–Au": 3.45}, "neighbours": {"Sr": "10 Au (8 at 3.45 and 2 at 3.65 Å) and 4 Sb at 3.64 Å", "Au1": "2 Sb at 2.80 Å, 8 Au at 2.99 Å and 2 Sr at 3.65 Å", "Au2": "3 Sb (1 at 2.68 and 2 at 2.99 Å), 4 Au (1 at 2.79, 1 at 2.84 and 2 at 2.99 Å) and 2 Sr at 3.45 Å", "Sb": "7 Au (2 at 2.68, 1 at 2.80 and 4 at 2.99 Å) and 2 Sr at 3.64 Å"}, "lowest_mixture_of_other_formulas": [{"formula": "Au", "share_of_atoms": 0.438}, {"formula": "SrAuSb", "space_group": "P6_3/mmc", "share_of_atoms": 0.375, "formation_energy_eV_per_atom": -1.019}, {"formula": "AuSb2", "space_group": "Pa-3", "share_of_atoms": 0.188, "formation_energy_eV_per_atom": -0.059, "structure_is_from": "the Materials Project"}], "energy_above_that_mixture_meV_per_atom": 65}, "structure": {"cell": {"a": 4.452, "b": 7.297, "c": 11.376}, "sites": [["Sr", "2a", 0, 0, 0], ["Au", "2d", 0.5, 0, 0.5], ["Au", "8l", 0, 0.1944, 0.3774], ["Sb", "4j", 0.5, 0, 0.2536]], "relaxed_in": "r²SCAN", "before_relaxation": {"source": "a calculated one from the Alexandria database", "space_group": "Immm", "cell": {"a": 4.502, "b": 7.334, "c": 11.535}, "sites": [["Sr", "2a", 0, 0, 0], ["Au", "2d", 0.5, 0, 0.5], ["Au", "8l", 0, 0.1971, 0.3777], ["Sb", "4j", 0.5, 0, 0.2566]]}}, "notes_on_the_results": {"notes": ["No lower state came from starting with parallel spins."]}, "run_times": {"relaxation_and_ground_state": ["The learned potential PET-MAD, first guess at the structure, which DFT may not use (8 atoms): 15 s on 4 vCPUs (AMD EPYC).", "r²SCAN single point, 5 runs (8 atoms): from 9 s (45 k-points, spin-polarised) to 23 s (540 k-points) on 4 vCPUs (AMD EPYC), summing to 77 s.", "r²SCAN relaxation (8 atoms, 288 k-points, 5 steps): 18 s on 16 vCPUs (AMD EPYC).", "r²SCAN single point with band energies (8 atoms, 288 k-points, bands at 193 k-points): 15 s on 16 vCPUs (AMD EPYC).", "r²SCAN single point with density of states (8 atoms, 128 k-points, 1,024-point k-mesh for the density of states): 13 s on 16 vCPUs (AMD EPYC).", "r²SCAN+SOC single point with density of states (8 atoms, 128 k-points, 1,024-point k-mesh for the density of states): 30 s on 16 vCPUs (AMD EPYC).", "Together these used 26 vCPU-minutes."]}}